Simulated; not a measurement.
{"formula": "Cu3NiSe4", "space_group": "P-43m", "property": "relaxed structure and formation energy", "method": {"name": "r²SCAN", "program": "dft", "known_error": "On magnetic metals in our tests, it missed measured formation enthalpies by 0.08 eV per atom and volumes by 2% on average. Its competing phases and elements may have used any of our builds. Put on one zero, their energies agreed within 0.13 meV per atom in nine of ten, but about one magnetic run in fifty ended in another state."}, "notes": ["A learned potential took the relaxation's first steps, and DFT finished it. No distortion of lower symmetry was looked for, except any that an order of spins or orbitals brings, so the crystal may be unstable against one.", "The hull is built from a list of measured and predicted phases of these elements, in the same method. Most of those were relaxed by a learned potential and then loosely by DFT, which in a few left the potential's cell as it was.", "In our tests the cohesive energies of 22 transition metals missed by 0.4 eV per atom on average, and a compound carries its elements' errors in proportion.", "The states at the Fermi level are averaged over about 0.1 eV.", "The formation energy is relative to fcc Cu, ferromagnetic fcc Ni and trigonal Se.", "Without a U, r²SCAN can turn an insulating sulfide or selenide with moments into a metal, as r²SCAN did GaV₄S₈ in our tests, though most such metals had no gap in HSE06 either."], "caution": "Some of these results are doubtful; see the notes after them.", "values": {"formation_energy_eV_per_atom": -0.182, "energy_above_hull_meV_per_atom": 76, "cohesive_energy_eV_per_atom": 3.49, "band_gap_eV": 0.0, "states_at_fermi_level_per_eV_per_atom": 0.69, "unenhanced_sommerfeld_coefficient_mJ_per_K2_per_mol_of_atoms": 1.63, "density_g_per_cm3": 5.73, "volume_Å3_per_atom": 20.47, "magnetic_order": "antiferromagnetic", "kind_of_order_is_decided_in_this_method": true, "net_moment_μB_per_formula_unit": 0.0, "dimensions_of_bonding": 3, "is_polar": false, "nearest_neighbours_Å": {"Cu–Se": 2.37, "Ni–Se": 2.37}, "neighbours": {"Cu": "4 Se at 2.37 Å and 2 Ni at 2.74 Å [CuSe₄ tetrahedron]", "Ni": "4 Se at 2.37 Å and 6 Cu at 2.74 Å [NiSe₄ tetrahedron]", "Se": "3 Cu at 2.37 Å and 1 Ni at 2.37 Å"}, "shortest_distances_of_other_pairs_Å": {"Cu–Cu": 3.87}, "lowest_mixture_of_other_formulas": [{"formula": "CuNi2Se4", "space_group": "Fd-3m", "share_of_atoms": 0.438, "formation_energy_eV_per_atom": -0.337, "structure_is_from": "Alexandria"}, {"formula": "Cu3Se2", "space_group": "P-42_1m", "share_of_atoms": 0.312, "formation_energy_eV_per_atom": -0.191, "structure_is_from": "the Materials Project"}, {"formula": "CuSe", "space_group": "P-3m1", "share_of_atoms": 0.25, "formation_energy_eV_per_atom": -0.203, "structure_is_from": "our own calculations"}], "energy_above_that_mixture_meV_per_atom": 76}, "structure": {"cell": {"a": 5.471}, "sites": [["Cu", "3c", 0, 0.5, 0.5], ["Ni", "1b", 0.5, 0.5, 0.5], ["Se", "4e", 0.2496, 0.2496, 0.2496]], "relaxed_in": "r²SCAN", "before_relaxation": {"source": "a calculated one from the Alexandria database", "space_group": "P-43m", "cell": {"a": 5.494}, "sites": [["Cu", "3c", 0, 0.5, 0.5], ["Ni", "1b", 0.5, 0.5, 0.5], ["Se", "4e", 0.2475, 0.2475, 0.2475]]}}, "notes_on_the_results": {"notes": ["Through its 4 Se, Cu shares edges with 2 Ni, and corners with 8 Cu (Cu–Se–Cu 109°). Through its 4 Se, Ni shares edges with 6 Cu.", "Another structure of this formula, one from OQMD in space group I-42m, lies 29 meV per atom below the crystal. That structure has a formation energy of −0.211 eV per atom and 20.0 Å³ per atom, and is listed with 8 atoms in its primitive cell. On its own mesh of k-points, that structure's gap is zero in r²SCAN (a full calculation may find another magnetic order, and a gap that differs by about 1 eV).", "Only some starts reach its moments, and DFT often gives such a metal moments that the real one lacks, so this one's may not be real.", "In its magnetic order, a distortion strains the crystal by up to 0.6%, which is averaged out in the structure that is given."]}, "run_times": {"relaxation_and_ground_state": ["The learned potential PET-OMat, first guess at the structure, which DFT may not use (8 atoms): 7 s on 4 vCPUs (Intel Xeon).", "r²SCAN single point, 15 runs: from 10 s (8 atoms, 250 k-points, light settings) to 96 s (16 atoms, 64 k-points, spin-polarised, light settings) on 4 vCPUs (Intel Xeon), summing to 8.6 min.", "r²SCAN single point, 3 runs (16 atoms, spin-polarised): from 31 s (216 k-points, light settings) to 48 s (294 k-points) on 16 vCPUs (Intel Xeon), summing to 1.9 min.", "r²SCAN relaxation, 4 runs (spin-polarised): from 16 s (8 atoms, 256 k-points, 5 steps) to 57 s (16 atoms, 128 k-points, 5 steps) on 16 vCPUs (Intel Xeon), summing to 2.4 min.", "r²SCAN single point with band energies (16 atoms, 294 k-points, bands at 91 k-points, spin-polarised): 75 s on 16 vCPUs (Intel Xeon).", "Together these used 2.0 vCPU-hours."]}}